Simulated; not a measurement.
{"formula": "TiAu5Zn4", "space_group": "Pmmm", "property": "relaxed structure and formation energy", "method": {"name": "r²SCAN", "program": "our DFT code", "known_error": "On alloys and other crystals with few anions or none in our tests, it missed measured formation enthalpies by 0.05 eV per atom and volumes by 1.5% on average. Its competing phases and elements may have used any of our builds. Put on one zero, their energies agreed within 0.13 meV per atom in nine of ten, but about one magnetic run in fifty ended in another state."}, "notes": ["A learned potential took the relaxation's first steps, and DFT finished it. No distortion of lower symmetry was looked for, except any that an order of spins or orbitals brings, so the crystal may be unstable against one.", "The values with spin–orbit coupling rest on a further run, with no atom moved and the spins started along c. All the others leave it out. In our tests on six compounds, our DFT code and VASP differed by 0.01 eV per atom on average in the coupling's effect on the formation energy.", "The hull is built from a list of measured and predicted phases of these elements, in the same method. Most of those were relaxed by a learned potential and then loosely by DFT, which in a few left the potential's cell as it was.", "In our tests the cohesive energies of 22 transition metals missed by 0.4 eV per atom on average, and a compound carries its elements' errors in proportion.", "The states at the Fermi level are averaged over about 0.1 eV.", "A label such as Au1 counts that element's sites, in the structure's order.", "The formation energy is relative to ω-Ti (lower in r²SCAN than its usual form), fcc Au and hcp Zn.", "Our list of phases has no other structure of this formula, so none was compared.", "r²SCAN can give a metal moments that are too large, or that the real one lacks, and can choose the wrong order."], "caution": "Some of these results are doubtful; see the notes after them.", "values": {"formation_energy_eV_per_atom": -0.284, "energy_above_hull_meV_per_atom": 15, "cohesive_energy_eV_per_atom": 3.05, "band_gap_eV": 0.0, "states_at_fermi_level_per_eV_per_atom": 0.35, "unenhanced_sommerfeld_coefficient_mJ_per_K2_per_mol_of_atoms": 0.82, "density_g_per_cm3": 13.52, "volume_Å3_per_atom": 15.89, "magnetic_order": "antiferromagnetic", "kind_of_order_is_decided_in_this_method": false, "net_moment_μB_per_formula_unit": 0.0, "formation_energy_with_spin_orbit_eV_per_atom": -0.296, "band_gap_with_spin_orbit_eV": 0.0, "states_at_fermi_level_with_spin_orbit_per_eV_per_atom": 0.35, "dimensions_of_bonding": 3, "is_polar": false, "nearest_neighbours_Å": {"Au–Zn": 2.7, "Ti–Au": 2.82}, "neighbours": {"Ti": "8 Au at 2.82 Å, 4 Ti (1 at 2.84, 2 at 3.08 and 1 at 3.39 Å) and 2 Zn at 3.40 Å", "Au1": "8 Zn at 2.70 Å and 4 Au (2 at 3.08 and 2 at 3.11 Å)", "Au2": "8 Zn at 2.75 Å and 6 Au (2 at 3.08, 2 at 3.11 and 2 at 3.17 Å)", "Au3 and Au5": "4 Zn at 2.72 to 2.74 Å, 4 Ti at 2.82 Å and 5 Au at 3.07 to 3.29 Å", "Au4": "8 Zn at 2.75 Å and 5 Au (1 at 3.07, 2 at 3.08 and 2 at 3.12 Å)", "Au6": "8 Zn (4 at 2.70 and 4 at 2.73 Å) and 5 Au (2 at 3.08, 2 at 3.12 and 1 at 3.17 Å)", "Zn1 and Zn2": "8 Au at 2.70 to 2.75 Å and 3 Zn at 2.90 to 3.08 Å"}, "lowest_mixture_of_other_formulas": [{"formula": "AuZn", "space_group": "P2_13", "share_of_atoms": 0.5, "formation_energy_eV_per_atom": -0.232, "structure_is_by_analogy": true}, {"formula": "TiAu2", "space_group": "Cmcm", "share_of_atoms": 0.3, "formation_energy_eV_per_atom": -0.489, "structure_is_from": "our own calculations"}, {"formula": "AuZn3", "space_group": "Pm-3n", "share_of_atoms": 0.2, "formation_energy_eV_per_atom": -0.18, "structure_is_from": "the Materials Project"}], "energy_above_that_mixture_meV_per_atom": 15}, "structure": {"cell": {"a": 3.081, "b": 6.224, "c": 16.576}, "sites": [["Ti", "2m", 0, 0.2279, 0], ["Au", "1d", 0.5, 0, 0.5], ["Au", "1h", 0.5, 0.5, 0.5], ["Au", "2s", 0.5, 0, 0.1139], ["Au", "2s", 0.5, 0, 0.2989], ["Au", "2t", 0.5, 0.5, 0.0993], ["Au", "2t", 0.5, 0.5, 0.309], ["Zn", "4u", 0, 0.2429, 0.4018], ["Zn", "4u", 0, 0.2669, 0.2047]], "relaxed_in": "r²SCAN", "before_relaxation": {"source": "a calculated one from the Alexandria database", "space_group": "P4/mmm", "cell": {"a": 3.147, "c": 16.634}, "sites": [["Ti", "1a", 0, 0, 0], ["Au", "1d", 0.5, 0.5, 0.5], ["Au", "2h", 0.5, 0.5, 0.1053], ["Au", "2h", 0.5, 0.5, 0.3033], ["Zn", "2g", 0, 0, 0.2037], ["Zn", "2g", 0, 0, 0.4016]]}}, "notes_on_the_results": {"notes": ["The crystal's relaxation began in space group P4/mmm with 10 atoms in the primitive cell, and didn't keep that symmetry.", "The AuZn in the mixture lies 10 meV per atom below a measured form, which is in space group Pm-3m (COD 1510322).", "The magnetic order is undecided, since the lowest states are too close to rank with confidence.", "Against the structure on which the magnetic orders were first compared, the lowest one's relaxation shifts atoms by up to 0.14 Å."]}, "run_times": {"relaxation_and_ground_state": ["The learned potential PET-MAD, first guess at the structure, which DFT may not use (10 atoms): 13 s on 4 vCPUs (AMD EPYC).", "Our DFT code, r²SCAN single point, 7 runs (10 atoms): from 10 s (324 k-points, light settings) to 32 s (512 k-points, spin-polarised) on 4 vCPUs (AMD EPYC), summing to 2.3 min.", "Our DFT code, r²SCAN single point, 10 runs (spin-polarised): from 16 s (20 atoms, 162 k-points, light settings) to 96 s (40 atoms, 128 k-points) on 16 vCPUs (AMD EPYC), summing to 7.8 min.", "Our DFT code, r²SCAN relaxation, 3 runs (spin-polarised): from 13 s (10 atoms, 288 k-points, 5 steps) to 2.7 min (40 atoms, 72 k-points, 7 steps) on 16 vCPUs (AMD EPYC), summing to 5.3 min.", "Our DFT code, r²SCAN single point with band energies (40 atoms, 128 k-points, bands at 94 k-points, spin-polarised): 3.3 min on 16 vCPUs (AMD EPYC).", "Our DFT code, r²SCAN single point with density of states (40 atoms, 40 k-points, 320-point k-mesh for the density of states, spin-polarised): 1.8 min on 16 vCPUs (AMD EPYC).", "Our DFT code, r²SCAN+SOC single point with density of states (40 atoms, 40 k-points, 320-point k-mesh for the density of states): 9.3 min on 16 vCPUs (AMD EPYC).", "Together these used 7.5 vCPU-hours."]}}